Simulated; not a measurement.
{"subject": "A step of wet etching: the Si–Ge bond of SiH(GeH₃)₂–GeH₃, attacked in water by water, with 3 further water molecules", "context": "The cluster is a free molecule that stands for one site of SiGe, with no lattice to hold it. The etchant is met in rinses and every aqueous bath. Clusters and etchants are crossed systematically, so this needn't be a workable etch, and one step's rate isn't a film's etch rate.", "cluster_smiles": "[GeH3][SiH:1]([GeH3])[GeH3:2]", "etchant_smiles": "[OH2:3]", "numbered_atoms": "1 is the centre, 2 leaves it, and 3 or an atom like it attacks. Protons on N, O, S and halogens are free to move, so the names are of the starting forms.", "total_charge": 0, "method": {"search": "A learned potential (OrbMol-v2), with a correction for the solvent that we fitted to DFT, searched at random for the complexes, intermediates and saddles, with protons passing directly or by way of the other molecules. It kept only paths on which the named etchant breaks the named bond, though a water may bind the centre too, and which leave the cluster's other bonds whole. So an attack by another of the molecules, on another bond or on a capping group may be faster. Most of that search ran on a quicker network that we taught to copy the potential, which then refined the lowest. All structures are closed shells, so no path by way of radicals, or of the solid's own electrons and holes, was searched.", "structures_and_vibrations": "B3LYP-D4 in PySCF, in a C-PCM continuum of water with SMD's radii (but at least 2 Å for metals), then converged the lowest candidates, followed each saddle downhill to both its ends by relaxations in short steps, and gave the vibrations, by differences of its forces. Its basis is def2-SVP on H to F, and def2-TZVP on heavier atoms without the main groups' f functions, with diffuse functions on N, chalcogens and halogens. Every structure, vibration and energy here is from DFT or beyond. ", "energies": "Final energies are single points by PySCF, in the def2-TZVPD basis with density fitting, in SMD's continuum of water at 25 °C, with SMD18's radii for Br and I and at least 2 Å for each metal. Elements past Kr have def2's scalar-relativistic core potentials, and there is no other relativity, no spin–orbit coupling and no counterpoise correction. The second continuum is C-PCM, with 1.2 times the van der Waals radii (1.32 Å for H, and at least 2.4 Å for metals) and no surface tensions. The values in a vacuum are on the same structures. There most ions with two or more negative charges don't bind their last electrons, which only the basis holds in. CCSD(T) is a composite estimate of its basis limit in a vacuum, with ωB97M-V's solvation energy added: Hartree–Fock in quadruple zeta, MP2's correlation extrapolated from triple and quadruple zeta (both by PySCF), and Psi4's DLPNO-CCSD(T) less its local MP2 in triple zeta, with its normal cut-offs, but for a tight one on pairs and looser ones on triples. The bases are jun-cc-pV(n+d)Z for H, B to F and Al to Cl, cc-pwCVnZ for the d block, and aug-cc-pwCVnZ less its highest diffuse shell for the heavier p block, with core potentials from Cu on. The d block's outer cores and the heavier p block's d shells are correlated, and other cores are frozen. On 14 small reactions of ours, the local approximation was 0.014 eV (0.6% of their mean size) from canonical CCSD(T) on average, and at most 0.04 eV (3%), and bound every complex a little too weakly.", "charges_and_bond_orders": "Charges, Wiberg's bond orders (both in intrinsic atomic orbitals) and frontier levels are ωB97M-V's in SMD. Atoms are numbered by their lines in that point's own structure, and angles are in degrees.", "free_energies": "A free energy adds to each method's energy the zero-point and thermal terms of a rigid rotor and harmonic oscillator, with Grimme's free-rotor entropy for soft modes, at 1 mol/L. Each state is the lowest arrangement that was found for it, with no symmetry number or entropy of conformers, so values are for one bond. Changes of conformer and of hydrogen bonds, the moves of protons away from an intermediate's centre or within the reactants' and products' complexes, and a metal's uptake of water are all taken to be fast.", "barriers_and_rates": "The barrier is the largest rise in free energy along the path, from the separate reactants, their complex, or any intermediate that is reached before that rise's top. B3LYP-D4, with estimated thermal terms, judges which minima off the path are so reached. But where such a minimum seemed deep enough to raise the barrier, and its way in lay within about 30 kJ/mol of that top, ωB97M-V at 25 °C settles it for all methods. Every method's barrier is along the path that is lowest by ωB97M-V, which needn't be its own lowest. Rates are Eyring's, with no tunnelling or recrossing. The continuum is that of pure water at 25 °C at every temperature, which is a rough stand-in for a hot or concentrated bath, and its own entropy is counted in the energy. Bringing molecules together costs a gas's entropy here, so a barrier from the separate reactants probably grows too fast with temperature, by roughly 15 kJ/mol in 100 K, and these rates give no reliable activation energy."}, "known_errors": "These calculations missed their check against measurements, in every method. On 31 measured rates of molecules in water, ωB97M-V's barriers are 13 kJ/mol (17%) off on average, which is over a hundredfold in rate. It orders 49 of 53 clearly different pairs of molecules' rates rightly, but its differences are about as far off as the measured ones are large. Against 19 etch rates of Si, Ge and their compounds, each taken as one site's barrier, it's 27 kJ/mol (30%) off, and orders only 16 of 21 clear pairs rightly, so it doesn't predict selectivities. Its 22 activation energies are 30 kJ/mol (51%) too low on average. No molecule tested an oxidation, fluoride's attack on Si, or any bond of Si or Ge but Si–O, and nothing tested HfO₂, ZrO₂, a low-k film or any III–V compound but AlN. For bonds of Ge, ωB97M-V rightly makes SiGe slower than Si in TMAH, but with a barrier 40 kJ/mol (46%) too high. That of Ge in H₂O₂ is 57 (83%) too high, which wrongly makes it slower than Si there, though it really etches far faster. In our own tests, three new searches in place of the one, with an earlier and less thorough way of following them up, moved 102 barriers by 4 kJ/mol (6%) on average, 13 of them by over 10, and by at most 26. Converging and vibrating the structures again in a triple-zeta basis on every atom moved 21 smaller cases' barriers by 1.2 kJ/mol (1.4%) on average, and by at most 4. The forces leave out the grid's response. Adding it, on a finer grid, moved 34 structures' free energies by 0.3 kJ/mol on average (0.4% of a typical barrier), and by at most 3.", "separate_reactants": {"about": "The zero of every level is the cluster alone at 1 mol/L, and the etchant together with its waters at 13.8 mol/L, which is pure water's 55.3 shared among such clusters, each in the continuum.", "cluster": {"centre": "Si2", "centre's_charge": 0.14, "centre's_neighbours": [{"atoms": "Si2–Ge4", "group": "GeH₃, which leaves", "length_ang": 2.39, "bond_order": 0.99, "charge": 0.24}, {"atoms": "Si2–Ge1", "group": "GeH₃", "length_ang": 2.39, "bond_order": 0.99, "charge": 0.24, "angle_from_the_leaving_atom": 110}, {"atoms": "Si2–Ge3", "group": "GeH₃", "length_ang": 2.391, "bond_order": 0.99, "charge": 0.24, "angle_from_the_leaving_atom": 110}, {"atoms": "Si2–H8", "group": "H", "length_ang": 1.49, "bond_order": 0.96, "charge": -0.1, "angle_from_the_leaving_atom": 109}], "highest_filled_eV": -9.488, "lowest_empty_eV": 1.269}, "etchant_with_its_waters": {"molecules": "4 H₂O", "highest_filled_eV": -11.552}}, "mechanism": "associative: the centre takes a new group, and the bond breaks afterwards", "lowest_path_found": [{"point": "the reactants' complex", "molecules": "Ge₃SiH₁₀ + 4 H₂O", "free_energy_at_25_C_kJ_per_mol": {"ωB97M-V": 20.8, "PBE0-D3(BJ)": 19.3, "r²SCAN-D4": 20.9, "LC-ωPBE-D3(BJ)": 19.0, "ωB97M-V in C-PCM": 36.6}, "energy_without_thermal_terms_by_ωB97M-V_kJ_per_mol": -25.3, "centre": "Si2", "centre's_charge": 0.13, "centre's_neighbours": [{"atoms": "Si2–Ge4", "group": "GeH₃, which leaves", "length_ang": 2.392, "bond_order": 0.99, "charge": 0.24}, {"atoms": "Si2–Ge1", "group": "GeH₃", "length_ang": 2.39, "bond_order": 0.99, "charge": 0.25, "angle_from_the_leaving_atom": 110}, {"atoms": "Si2–Ge3", "group": "GeH₃", "length_ang": 2.392, "bond_order": 0.99, "charge": 0.24, "angle_from_the_leaving_atom": 110}, {"atoms": "Si2–H12", "group": "H", "length_ang": 1.487, "bond_order": 0.96, "charge": -0.1, "angle_from_the_leaving_atom": 109}]}, {"point": "saddle 1", "what": "Between the two ends of its descents, Si2–O7 forms, H20 moves from O7 to O5 and H21 moves from O5 to O6.", "unstable_mode_per_cm": "375i", "that_mode_mostly_changes": ["O5–H21", "O6–H21"], "free_energy_at_25_C_kJ_per_mol": {"ωB97M-V": 118.6, "PBE0-D3(BJ)": 111.3, "r²SCAN-D4": 103.0, "LC-ωPBE-D3(BJ)": 124.1, "ωB97M-V in C-PCM": 121.7}, "energy_without_thermal_terms_by_ωB97M-V_kJ_per_mol": 76.0, "note": "By ωB97M-V, with the thermal terms, it lies under a neighbouring minimum, and so is no barrier from that side.", "centre": "Si2", "centre's_charge": 0.5, "centre's_neighbours": [{"atoms": "Si2–Ge4", "group": "GeH₃, which leaves", "length_ang": 2.624, "bond_order": 0.66, "charge": -0.05}, {"atoms": "Si2–Ge1", "group": "GeH₃", "length_ang": 2.395, "bond_order": 0.95, "charge": 0.18, "angle_from_the_leaving_atom": 89}, {"atoms": "Si2–Ge3", "group": "GeH₃", "length_ang": 2.395, "bond_order": 0.95, "charge": 0.18, "angle_from_the_leaving_atom": 89}, {"atoms": "Si2–O7", "group": "OH", "length_ang": 1.869, "bond_order": 0.4, "charge": -0.85, "hydrogen_bonds_accepted": 2, "angle_from_the_leaving_atom": 175}, {"atoms": "Si2–H12", "group": "H", "length_ang": 1.492, "bond_order": 0.89, "charge": -0.15, "angle_from_the_leaving_atom": 85}], "other_changing_bonds": [{"atoms": "O5–H20", "length_ang": 1.023, "bond_order": 0.67}, {"atoms": "O5–H21", "length_ang": 1.279, "bond_order": 0.36}, {"atoms": "O6–H21", "length_ang": 1.151, "bond_order": 0.48}, {"atoms": "O7–H20", "length_ang": 1.568, "bond_order": 0.18}]}, {"point": "intermediate 1", "what": "an adduct", "molecules": "Ge₃SiH₁₁O⁻ + H₃O⁺ + 2 H₂O", "free_energy_at_25_C_kJ_per_mol": {"ωB97M-V": 119.6, "PBE0-D3(BJ)": 113.2, "r²SCAN-D4": 105.5, "LC-ωPBE-D3(BJ)": 126.2, "ωB97M-V in C-PCM": 123.8}, "energy_without_thermal_terms_by_ωB97M-V_kJ_per_mol": 74.0, "centre": "Si2", "centre's_charge": 0.51, "centre's_neighbours": [{"atoms": "Si2–Ge4", "group": "GeH₃, which leaves", "length_ang": 2.64, "bond_order": 0.64, "charge": -0.07}, {"atoms": "Si2–Ge1", "group": "GeH₃", "length_ang": 2.395, "bond_order": 0.95, "charge": 0.18, "angle_from_the_leaving_atom": 88}, {"atoms": "Si2–Ge3", "group": "GeH₃", "length_ang": 2.395, "bond_order": 0.95, "charge": 0.18, "angle_from_the_leaving_atom": 88}, {"atoms": "Si2–O7", "group": "OH", "length_ang": 1.856, "bond_order": 0.41, "charge": -0.86, "hydrogen_bonds_accepted": 2, "angle_from_the_leaving_atom": 176}, {"atoms": "Si2–H12", "group": "H", "length_ang": 1.492, "bond_order": 0.89, "charge": -0.15, "angle_from_the_leaving_atom": 84}]}, {"point": "saddle 2", "what": "Between the two ends of its descents, Si2–Ge4 breaks.", "unstable_mode_per_cm": "55i", "that_mode_mostly_changes": ["Si2–Ge4"], "free_energy_at_25_C_kJ_per_mol": {"ωB97M-V": 119.4, "PBE0-D3(BJ)": 120.0, "r²SCAN-D4": 115.6, "LC-ωPBE-D3(BJ)": 133.0, "ωB97M-V in C-PCM": 132.9}, "energy_without_thermal_terms_by_ωB97M-V_kJ_per_mol": 77.6, "note": "By ωB97M-V, with the thermal terms, it lies under a neighbouring minimum, and so is no barrier from that side.", "centre": "Si2", "centre's_charge": 0.66, "centre's_neighbours": [{"atoms": "Si2–Ge4", "group": "GeH₃, which leaves", "length_ang": 3.207, "bond_order": 0.24, "charge": -0.33}, {"atoms": "Si2–Ge1", "group": "GeH₃", "length_ang": 2.389, "bond_order": 0.96, "charge": 0.18, "angle_from_the_leaving_atom": 78}, {"atoms": "Si2–Ge3", "group": "GeH₃", "length_ang": 2.39, "bond_order": 0.96, "charge": 0.2, "angle_from_the_leaving_atom": 78}, {"atoms": "Si2–O8", "group": "OH", "length_ang": 1.732, "bond_order": 0.6, "charge": -0.88, "hydrogen_bonds_accepted": 1, "angle_from_the_leaving_atom": 174}, {"atoms": "Si2–H12", "group": "H", "length_ang": 1.476, "bond_order": 0.92, "charge": -0.14, "angle_from_the_leaving_atom": 77}]}, {"point": "intermediate 2", "what": "an intermediate with the bond broken and a new group on the centre", "molecules": "Ge₂SiH₈O + GeH₃⁻ + H₃O⁺ + 2 H₂O", "free_energy_at_25_C_kJ_per_mol": {"ωB97M-V": 104.7, "PBE0-D3(BJ)": 102.8, "r²SCAN-D4": 97.3, "LC-ωPBE-D3(BJ)": 120.8, "ωB97M-V in C-PCM": 119.7}, "energy_without_thermal_terms_by_ωB97M-V_kJ_per_mol": 67.4, "centre": "Si2", "centre's_charge": 0.73, "centre's_neighbours": [{"atoms": "Si2–Ge4", "group": "GeH₃, which leaves", "length_ang": 4.253, "bond_order": 0, "charge": -0.34}, {"atoms": "Si2–Ge1", "group": "GeH₃", "length_ang": 2.39, "bond_order": 0.98, "charge": 0.22, "angle_from_the_leaving_atom": 145}, {"atoms": "Si2–Ge3", "group": "GeH₃", "length_ang": 2.396, "bond_order": 0.96, "charge": 0.19, "angle_from_the_leaving_atom": 74}, {"atoms": "Si2–O8", "group": "OH", "length_ang": 1.68, "bond_order": 0.73, "charge": -0.86, "hydrogen_bonds_accepted": 1, "angle_from_the_leaving_atom": 44}, {"atoms": "Si2–H12", "group": "H", "length_ang": 1.49, "bond_order": 0.91, "charge": -0.15, "angle_from_the_leaving_atom": 101}], "imaginary_modes_counted_as_real_per_cm": ["5i"]}, {"point": "saddle 3", "what": "Between the two ends of its descents, H23 moves from O6 to O8 and H26 moves from O8 to Ge4.", "unstable_mode_per_cm": "1324i", "that_mode_mostly_changes": ["O8–H26", "Ge4–H26"], "free_energy_at_25_C_kJ_per_mol": {"ωB97M-V": 111.6, "PBE0-D3(BJ)": 103.5, "r²SCAN-D4": 92.0, "LC-ωPBE-D3(BJ)": 120.8, "ωB97M-V in C-PCM": 121.9}, "energy_without_thermal_terms_by_ωB97M-V_kJ_per_mol": 85.1, "centre": "Si2", "centre's_charge": 0.75, "centre's_neighbours": [{"atoms": "Si2–Ge4", "group": "GeH₃, which leaves", "length_ang": 4.132, "bond_order": 0, "charge": -0.1}, {"atoms": "Si2–Ge1", "group": "GeH₃", "length_ang": 2.394, "bond_order": 0.97, "charge": 0.2, "angle_from_the_leaving_atom": 151}, {"atoms": "Si2–Ge3", "group": "GeH₃", "length_ang": 2.4, "bond_order": 0.94, "charge": 0.17, "angle_from_the_leaving_atom": 83}, {"atoms": "Si2–O8", "group": "OH", "length_ang": 1.655, "bond_order": 0.78, "charge": -0.92, "hydrogen_bonds_accepted": 1, "angle_from_the_leaving_atom": 41}, {"atoms": "Si2–H12", "group": "H", "length_ang": 1.492, "bond_order": 0.9, "charge": -0.16, "angle_from_the_leaving_atom": 91}], "other_changing_bonds": [{"atoms": "Ge4–H26", "length_ang": 1.854, "bond_order": 0.54}, {"atoms": "O6–H23", "length_ang": 1.076, "bond_order": 0.57}, {"atoms": "O8–H23", "length_ang": 1.4, "bond_order": 0.27}, {"atoms": "O8–H26", "length_ang": 1.241, "bond_order": 0.39}], "other_imaginary_modes_counted_as_real_per_cm": ["21i"]}, {"point": "the products' complex", "molecules": "Ge₂SiH₈O + GeH₄ + 3 H₂O", "free_energy_at_25_C_kJ_per_mol": {"ωB97M-V": -24.4, "PBE0-D3(BJ)": -9.6, "r²SCAN-D4": -19.4, "LC-ωPBE-D3(BJ)": -19.3, "ωB97M-V in C-PCM": -14.0}, "energy_without_thermal_terms_by_ωB97M-V_kJ_per_mol": -63.1, "centre": "Si2", "centre's_charge": 0.76, "centre's_neighbours": [{"atoms": "Si2–Ge4", "group": "GeH₄, which leaves", "length_ang": 4.652, "bond_order": 0, "charge": 0.38}, {"atoms": "Si2–Ge1", "group": "GeH₃", "length_ang": 2.391, "bond_order": 0.97, "charge": 0.2}, {"atoms": "Si2–Ge3", "group": "GeH₃", "length_ang": 2.399, "bond_order": 0.96, "charge": 0.18}, {"atoms": "Si2–O8", "group": "OH", "length_ang": 1.666, "bond_order": 0.75, "charge": -0.9, "hydrogen_bonds_accepted": 1}, {"atoms": "Si2–H12", "group": "H", "length_ang": 1.491, "bond_order": 0.9, "charge": -0.16}]}], "barrier": {"at_25_C_kJ_per_mol": {"ωB97M-V": 119.6, "PBE0-D3(BJ)": 120.0, "r²SCAN-D4": 115.6, "LC-ωPBE-D3(BJ)": 133.0, "ωB97M-V in C-PCM": 132.9}, "range_over_the_methods_kJ_per_mol": 17.4, "that_range_as_percent_of_ωB97M-V's_barrier": 15, "by_ωB97M-V_it_runs": "from the separate reactants to intermediate 1", "its_parts_by_ωB97M-V_kJ_per_mol": {"energy_in_a_vacuum": 136.0, "the_continuum": -62.0, "zero_point_energy": -0.4, "thermal_enthalpy": -0.8, "minus_T_times_entropy": 46.7}, "the_same_rise_by_the_structures'_B3LYP-D4_kJ_per_mol": 128.6}, "rates": [{"celsius": 25, "barrier_by_ωB97M-V_kJ_per_mol": 119.6, "log10_of_the_rate_per_second_in_pure_water": {"ωB97M-V": -8.2, "PBE0-D3(BJ)": -8.2, "r²SCAN-D4": -7.5, "LC-ωPBE-D3(BJ)": -10.5, "ωB97M-V in C-PCM": -10.5}}, {"celsius": 80, "barrier_by_ωB97M-V_kJ_per_mol": 128.7, "log10_of_the_rate_per_second_in_pure_water": {"ωB97M-V": -6.2, "PBE0-D3(BJ)": -6.2, "r²SCAN-D4": -5.5, "LC-ωPBE-D3(BJ)": -8.1, "ωB97M-V in C-PCM": -8.1}}, {"celsius": 160, "barrier_by_ωB97M-V_kJ_per_mol": 142.7, "log10_of_the_rate_per_second_in_pure_water": {"ωB97M-V": -4.3, "PBE0-D3(BJ)": -4.1, "r²SCAN-D4": -3.6, "LC-ωPBE-D3(BJ)": -5.7, "ωB97M-V in C-PCM": -5.7}}], "another_path": {"mechanism": "direct: no adduct of the new group was found to lie on the path", "points": ["the reactants' complex", {"point": "held point 1", "what": "No lower saddle was found for this part, in which Si2–O8 forms, Si2–Ge4 breaks and H21 moves from O8 to O7. In its place this is the structure relaxed with Si2–Ge4 held apart, from which DFT falls to the bonded side when it's let go.", "force_left_on_that_bond_eV_per_ang": 0.11, "free_energy_at_25_C_kJ_per_mol": {"ωB97M-V": 127.0, "PBE0-D3(BJ)": 135.1, "r²SCAN-D4": 130.1, "LC-ωPBE-D3(BJ)": 145.2, "ωB97M-V in C-PCM": 155.3}, "energy_without_thermal_terms_by_ωB97M-V_kJ_per_mol": 87.6, "centre": "Si2", "centre's_charge": 0.72, "centre's_neighbours": [{"atoms": "Si2–Ge4", "group": "GeH₃, which leaves", "length_ang": 4.306, "bond_order": 0.03, "charge": -0.47}, {"atoms": "Si2–Ge1", "group": "GeH₃", "length_ang": 2.4, "bond_order": 0.96, "charge": 0.18, "angle_from_the_leaving_atom": 66}, {"atoms": "Si2–Ge3", "group": "GeH₃", "length_ang": 2.395, "bond_order": 0.98, "charge": 0.22, "angle_from_the_leaving_atom": 74}, {"atoms": "Si2–O8", "group": "OH", "length_ang": 1.701, "bond_order": 0.69, "charge": -0.85, "hydrogen_bonds_accepted": 1, "angle_from_the_leaving_atom": 172}, {"atoms": "Si2–H12", "group": "H", "length_ang": 1.486, "bond_order": 0.92, "charge": -0.14, "angle_from_the_leaving_atom": 80}]}, "intermediate 2", "saddle 3", "the products' complex"], "barrier_at_25_C_kJ_per_mol": {"ωB97M-V": 127.0, "PBE0-D3(BJ)": 135.1, "r²SCAN-D4": 130.1, "LC-ωPBE-D3(BJ)": 145.2, "ωB97M-V in C-PCM": 155.3}}, "net_reaction": {"about": "That bond's reaction with the neutral reagent, between separate molecules in the continuum with no explicit water, each at 1 mol/L but for water, which is pure. Against eight measured equilibria, ωB97M-V's net reactions are 28 kJ/mol (109%) too favourable for the four in which HF replaces a borate's OH, and 6 (47%) off on average for the rest.", "smiles": "O + [GeH3][SiH]([GeH3])[GeH3] >> O[SiH]([GeH3])[GeH3] + [GeH4]", "free_energy_at_25_C_kJ_per_mol": {"ωB97M-V": -49.6, "PBE0-D3(BJ)": -32.9, "r²SCAN-D4": -45.8, "LC-ωPBE-D3(BJ)": -39.9, "CCSD(T)": -44.1, "ωB97M-V in C-PCM": -53.7}, "energy_without_thermal_terms_by_ωB97M-V_kJ_per_mol": -30.7}, "other_saddles_or_held_points": {"about": "These are the structures' own B3LYP-D4 energies, with no thermal terms, above the reactants' complex. None is on the paths above.", "list": [{"between": ["the reactants' complex", "an intermediate with the bond broken and a new group on the centre"], "is_a_saddle": true, "energy_kJ_per_mol": 131.1, "changing_bonds_ang": ["Si–Ge 3.16"]}]}, "starts_in_the_search": 8606, "series": ["Si–GeH₃, with H or GeH₃ on the centre, in which what changes is the number of GeH₃ groups on the centre", "SiH–GeH₃, with SiH₃ or GeH₃ on the centre, in which what changes is the number of GeH₃ groups on the centre", "MH with three M′H₃ groups, one of which leaves, in which what changes is the elements M and M′", "SiH(GeH₃)₂–GeH₃ with each etchant"], "structures_ang": {"the separate cluster": ["Ge -1.909 -0.690 0.993", "Si -0.333 0.466 -0.381", "Ge 1.278 1.575 0.994", "Ge 0.770 -1.084 -1.828", "H -2.629 0.277 1.957", "H -1.181 -1.755 1.840", "H -2.979 -1.405 0.141", "H -1.051 1.481 -1.202", "H 0.602 2.580 1.951", "H 2.040 0.540 1.848", "H 2.310 2.343 0.141", "H 1.814 -0.373 -2.716", "H 1.503 -2.151 -0.988", "H -0.236 -1.806 -2.750"], "the reactants' complex": ["Ge -0.349 2.908 2.130", "Si 0.119 1.168 0.560", "Ge 2.405 0.486 0.742", "Ge -0.322 1.923 -1.666", "O -1.996 -1.511 -1.815", "O 0.730 -1.888 -1.917", "O -2.028 -2.599 0.721", "O 0.698 -2.970 0.606", "H -1.821 3.366 2.039", "H 0.551 4.129 1.846", "H -0.081 2.444 3.578", "H -0.757 0.003 0.854", "H 2.587 -0.532 1.890", "H 3.314 1.701 1.027", "H 2.892 -0.176 -0.564", "H -1.828 1.815 -1.998", "H 0.454 1.080 -2.700", "H 0.104 3.396 -1.837", "H -0.232 -1.662 -1.958", "H -2.275 -0.583 -1.781", "H 1.192 -1.037 -1.972", "H -1.049 -2.735 0.782", "H -2.099 -1.846 -0.890", "H -2.224 -1.918 1.381", "H 0.819 -2.547 -0.281", "H 1.199 -2.414 1.222"], "saddle 1": ["Ge 1.702 0.466 0.793", "Si -0.681 0.502 1.024", "Ge -1.873 2.107 -0.295", "Ge -0.406 2.336 2.881", "O 0.037 -0.590 -2.587", "O 1.502 -2.518 -2.487", "O -0.879 -0.905 -0.190", "O 0.713 -3.079 -0.114", "H 2.369 -0.112 2.066", "H 2.271 -0.341 -0.403", "H 2.233 1.913 0.650", "H -1.405 -0.270 2.076", "H -0.935 3.275 -0.688", "H -3.049 2.747 0.485", "H -2.470 1.556 -1.619", "H 0.137 3.777 2.556", "H -1.747 2.684 3.629", "H 0.512 1.947 4.100", "H -0.680 -0.683 -3.235", "H -0.394 -0.661 -1.661", "H 0.808 -1.610 -2.625", "H 1.267 -2.846 -1.540", "H 1.400 -2.956 0.560", "H -1.790 -1.237 -0.231", "H 1.244 -3.218 -3.111", "H 0.115 -2.283 -0.034"], "intermediate 1": ["Ge 1.520 0.447 0.970", "Si -0.873 0.374 0.898", "Ge -1.967 2.004 -0.473", "Ge -0.892 2.146 2.855", "O 0.381 -0.469 -2.661", "O 1.912 -2.404 -2.316", "O -0.871 -0.972 -0.380", "O 0.753 -3.067 -0.207", "H 2.047 -0.141 2.303", "H 2.277 -0.295 -0.161", "H 1.994 1.919 0.934", "H -1.680 -0.457 1.838", "H -2.404 1.498 -1.875", "H -1.027 3.211 -0.715", "H -3.237 2.581 0.201", "H -0.092 1.759 4.157", "H -0.405 3.630 2.653", "H -2.324 2.391 3.466", "H -0.227 -0.573 -3.410", "H -0.172 -0.602 -1.831", "H 1.307 -1.562 -2.554", "H 2.815 -2.083 -2.145", "H 0.110 -2.293 -0.175", "H -1.760 -1.317 -0.562", "H 1.508 -2.744 -1.394", "H 1.306 -2.982 0.586"], "saddle 2": ["Ge -0.701 1.417 -1.124", "Si 0.903 -0.254 -0.540", "Ge 3.174 0.451 -0.770", "Ge 1.222 1.821 1.885", "O -1.639 -0.344 2.272", "O -1.583 -2.814 -1.139", "O -2.912 -1.255 0.272", "O 0.682 -1.508 -1.714", "H -1.840 1.578 -0.094", "H -1.383 1.064 -2.478", "H -0.039 2.799 -1.311", "H 0.613 -1.074 0.652", "H 4.064 -0.049 0.390", "H 3.307 1.987 -0.837", "H 3.784 -0.116 -2.080", "H 0.297 2.167 3.143", "H 1.497 3.333 1.468", "H 2.564 1.624 2.723", "H -1.276 -1.054 2.826", "H -0.866 0.206 2.028", "H -2.333 -1.910 -0.344", "H -2.074 -3.044 -1.943", "H -3.166 -0.483 -0.265", "H -2.352 -0.900 1.071", "H -0.740 -2.374 -1.445", "H 0.798 -1.268 -2.647"], "intermediate 2": ["Ge 2.108 2.531 1.045", "Si 0.237 2.069 -0.368", "Ge 0.922 0.956 -2.376", "Ge -2.847 -0.728 -1.235", "O -1.779 -2.616 1.790", "O 0.038 -0.813 1.986", "O 2.106 -1.523 0.627", "O -0.830 1.119 0.517", "H 1.651 2.982 2.448", "H 3.013 1.293 1.210", "H 2.957 3.661 0.425", "H -0.432 3.351 -0.727", "H 1.266 -0.523 -2.091", "H 2.190 1.630 -2.945", "H -0.163 0.982 -3.472", "H -3.040 -2.177 -0.561", "H -4.387 -0.565 -1.614", "H -2.397 -1.311 -2.649", "H -2.236 -2.466 0.934", "H 2.816 -0.888 0.817", "H -0.668 -1.557 1.916", "H -1.423 -3.517 1.733", "H -0.320 -0.016 1.456", "H 1.884 -1.366 -0.307", "H 0.870 -1.123 1.474", "H -1.534 0.619 -0.034"], "saddle 3": ["Ge 2.035 2.646 0.981", "Si 0.226 1.897 -0.396", "Ge 1.092 0.738 -2.311", "Ge -3.088 -0.486 -1.045", "O -1.654 -2.891 1.457", "O -0.016 -0.911 1.917", "O 2.339 -1.414 0.913", "O -0.805 0.943 0.479", "H 1.523 3.318 2.275", "H 2.963 1.484 1.399", "H 2.901 3.678 0.223", "H -0.501 3.101 -0.894", "H 1.806 -0.573 -1.905", "H 2.130 1.603 -3.062", "H -0.011 0.352 -3.321", "H -3.317 -1.993 -0.607", "H -4.578 0.020 -0.971", "H -2.941 -0.702 -2.597", "H -2.232 -2.613 0.719", "H 2.917 -0.685 1.193", "H -0.631 -1.699 1.739", "H -1.207 -3.691 1.136", "H -0.360 -0.092 1.310", "H 2.246 -1.289 -0.048", "H 0.902 -1.151 1.557", "H -1.740 0.411 -0.140"], "the products' complex": ["Ge -0.454 2.953 1.265", "Si 0.120 0.786 2.095", "Ge -1.778 -0.681 2.124", "Ge -1.446 -0.810 -1.984", "O 2.214 -1.412 -2.212", "O 1.366 -2.299 0.241", "O 2.056 1.199 -1.307", "O 1.359 0.189 1.154", "H -1.530 3.603 2.162", "H 0.774 3.889 1.238", "H -1.016 2.866 -0.169", "H 0.605 0.928 3.498", "H -2.738 -0.414 0.948", "H -2.570 -0.477 3.435", "H -1.342 -2.161 2.056", "H -2.925 -0.460 -2.234", "H -1.361 -2.118 -1.180", "H -0.732 -0.996 -3.337", "H 1.536 -1.542 -2.893", "H 2.163 -0.450 -1.987", "H 1.640 -2.079 -0.687", "H 0.440 -2.581 0.167", "H 1.799 0.923 -0.394", "H 1.249 1.592 -1.674", "H -0.775 0.325 -1.203", "H 1.346 -0.775 0.878"], "held point 1": ["Ge -1.508 -0.759 1.859", "Si -1.212 -0.886 -0.519", "Ge -0.159 1.052 -1.451", "Ge -3.578 2.476 0.764", "O 3.512 -0.514 -2.192", "O 2.151 -0.043 1.644", "O 2.370 -1.748 -0.257", "O -0.127 -2.147 -0.874", "H -2.949 -1.088 2.296", "H -0.562 -1.790 2.523", "H -1.132 0.632 2.404", "H -2.493 -1.191 -1.208", "H 0.705 1.769 -0.394", "H 0.759 0.632 -2.621", "H -1.196 2.054 -1.989", "H -2.220 3.302 1.004", "H -4.058 2.637 2.291", "H -4.395 3.769 0.264", "H 3.845 -1.105 -2.887", "H 2.848 0.044 -2.632", "H 1.418 -1.957 -0.532", "H 1.599 0.686 1.312", "H 2.828 -1.274 -1.045", "H 1.646 -0.419 2.384", "H 2.304 -1.075 0.518", "H -0.397 -3.056 -0.661"]}, "run_times": ["search by a learned potential (OrbMol-v2) plus a model of solvation (26 atoms): 710 s on 32 vCPUs (AMD EPYC).", "convergence of saddles, with the descents to their ends, by B3LYP-D4 in C-PCM water, in PySCF, 7 runs (26 atoms): 730 to 1,425 s each on 8 vCPUs (AMD EPYC, Intel Xeon).", "relaxation of the lowest candidates by B3LYP-D4 in C-PCM water, in PySCF, 5 runs (26 atoms): 62 to 807 s each on 8 vCPUs (AMD EPYC).", "vibrations by B3LYP-D4 in C-PCM water, in PySCF, 9 runs (14 to 26 atoms): 179 to 1,061 s each on 16 vCPUs (AMD EPYC, Intel Xeon).", "search by a learned potential (OrbMol-v2) plus a model of solvation, 3 runs (12 to 14 atoms): 19 to 287 s each on 16 vCPUs (AMD EPYC, Intel Xeon).", "relaxation of the lowest candidates by B3LYP-D4 in C-PCM water, in PySCF, 5 runs (3 to 14 atoms): 17 to 133 s each on 4 vCPUs (AMD EPYC).", "vibrations by B3LYP-D4 in C-PCM water, in PySCF, 4 runs (3 to 12 atoms): 7 to 295 s each on 4 vCPUs (AMD EPYC, Intel Xeon).", "search by a learned potential (OrbMol-v2) plus a model of solvation, 2 runs (3 to 5 atoms): 10 to 15 s each on 4 vCPUs (AMD EPYC).", "def2-TZVPD single points in PySCF, in four functionals in SMD water, and in ωB97M-V also in C-PCM and a vacuum, 13 runs (3 to 26 atoms): 18 to 1,159 s each on 4 vCPUs (AMD EPYC, Intel Xeon)."]}